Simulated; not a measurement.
{"formula": "LaRu4Sb12", "space_group": "Im-3", "property": "relaxed structure and ground state", "method": {"name": "revPBE+D3", "program": "dft", "in_general": "The crystal is relaxed with density functional theory in a plane-wave PAW code, using revPBE+D3, with spin. That is revPBE, a GGA functional, with the D3(BJ) correction for dispersion forces. DFT starts from a learned potential's guess (PET-MAD or PET-OMat) where that lies near the starting structure, and from the starting structure too where the guess goes far. A few collinear magnetic orders are tried wherever a moment survives, and the relaxation keeps the starting symmetry unless such an order lowers it. All this is at 0 K, for perfectly ordered crystals, without zero-point energy, spin–orbit coupling or a Hubbard U."}, "structure": {"cell": {"a": 9.223}, "sites": [["La", "2a", 0, 0, 0], ["Ru", "8c", 0.25, 0.25, 0.25], ["Sb", "24g", 0, 0.1578, 0.3421]], "relaxed_in": "revPBE+D3", "starting_structure": "a calculated one from the Materials Project", "before_relaxation": {"space_group": "Im-3", "cell": {"a": 9.337}, "sites": [["La", "2a", 0, 0, 0], ["Ru", "8c", 0.25, 0.25, 0.25], ["Sb", "24g", 0, 0.1586, 0.3412]]}}, "values": {"volume_Å3_per_atom": 23.07, "density_g_per_cm3": 8.49, "formation_energy_eV_per_atom": -0.394, "band_gap_eV": 0.0, "magnetic_order": "none"}, "notes_on_the_results": {"notes": ["Relaxed LaRu₄Sb₁₂: space group Im-3, 17 atoms in the primitive cell, 23.07 Å³ per atom, 8.49 g/cm³", "Neighbours: La has 12 Sb at 3.47 Å. Ru has 6 Sb at 2.60 Å [octahedron, angles 84 to 96°]. Sb has 2 Ru at 2.60 Å (125° apart), 2 Sb at 2.91 Å and 1 La at 3.47 Å. The shortest La–Ru distance is 3.99 Å.", "Formation energy: −0.394 eV per atom, from double hcp La (space group P6_3/mmc), hcp Ru (space group P6_3/mmc) and rhombohedral Sb (space group R-3m).", "Magnetism: no moments survive from a start with parallel spins.", "Band gap (revPBE+D3): none, so it is a metal. The density of states at the Fermi level, averaged over about 0.1 eV, is 0.46 per eV per atom."]}, "run_times": {"this_calculation": ["revPBE+D3 single point, 4 runs (17 atoms): from 10 s (5×5×5 k-mesh, light settings) to 18 s (3×3×3 k-mesh, spin-polarised) on 4 vCPUs (Intel Xeon), summing to 59 s.", "revPBE+D3 relaxation (17 atoms, 5×5×5 k-mesh, 5 steps): 13 s on 16 vCPUs (AMD EPYC).", "revPBE+D3 single point with band energies (17 atoms, 5×5×5 k-mesh, bands at 43 k-points): 28 s on 4 vCPUs (Intel Xeon).", "s-dftd3, D3 dispersion energies at several volumes (17 atoms): 1 s on 4 vCPUs (AMD EPYC).", "Together these used 9.3 vCPU-minutes."]}}